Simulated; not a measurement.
{"formula": "BeThN2", "space_group": "Cmcm", "property": "refractive index and optical absorption", "method": {"name": "r²SCAN by independent particles, moved to HSE06's gap, without excitons, local fields, phonons or spin–orbit coupling", "program": "dft", "known_error": "In our tests on 54 crystals with direct gaps over 1.2 eV, it missed the refractive index measured below the gap by 3% on average, while Abbe numbers were about a quarter too high, and absorption near the edge was often only half the measured."}, "notes": ["Coordinates of k are in the reciprocal axes of the conventional cell."], "caution": "Some of these results are doubtful; see the notes after them.", "values": {"refractive_index_at_long_wavelengths": 2.68, "electronic_permittivity": 7.19, "refractive_index_at_589_nm": 2.84, "refractive_index_at_589_nm_by_polarisation": {"along a": 2.93, "along b": 2.84, "along c": 2.74}, "birefringence_at_long_wavelengths": 0.169, "birefringence_at_589_nm": 0.189, "abbe_number": null, "onset_of_direct_absorption_at_1_per_μm_eV": 2.53, "onset_above_band_gap_eV": 1.9, "onset_of_direct_absorption_at_10_per_μm_eV": 3.65, "direct_absorption_at_589_nm_per_μm": 0.15, "efficiency_of_an_ideal_solar_cell_0.5_μm_thick_by_direct_absorption_percent": 2.2}, "structure": {"cell": {"a": 3.359, "b": 10.612, "c": 5.293}, "sites": [["Be", "4c", 0, 0.0936, 0.25], ["Th", "4c", 0, 0.3675, 0.25], ["N", "4a", 0, 0, 0], ["N", "4c", 0, 0.6984, 0.25]], "relaxed_in": "r²SCAN", "starting_structure": "a calculated one from the Alexandria database"}, "ground_state": {"method": "r²SCAN", "program": "dft", "energy_above_hull_meV_per_atom": 21, "magnetic_order": "none"}, "notes_on_the_results": {"notes": ["Every transition is moved up by 0.47 eV, which makes the least direct gap 1.05 eV, as in HSE06. The band gap in HSE06 is 0.63 eV, and without phonons nothing is absorbed between the two.", "The transition across r²SCAN's least direct gap, at the zone-boundary point k = (0, 1, 0), is forbidden or nearly so: its Kane energy 2|p|²/m is under 0.01 eV. The first transition at that point whose mean Kane energy is 1 eV or more lies 2.37 eV higher.", "Direct absorption that is under 1 per μm, but can still matter in a thick piece, begins at the least direct gap of 1.05 eV.", "Some polarisation reaches 1 per μm at 2.51 eV, and at 2.63 eV all of them do, a spread of 0.12 eV. By axis, it is first reached at 2.51 eV along a, 2.63 eV along b and 2.54 eV along c.", "Up to 8 eV, the mean ε₂, smoothed by 0.1 eV, has a peak of 8.7 at 5.4 eV.", "Light of 589 nm lies above the direct gap, so the index there is the real part of a complex one, which we haven't tested and which can change fast with the wavelength. The mean index rises by 0.1541 from 656 to 486 nm, for an Abbe number of 11.9, which doesn't count, since the crystal absorbs at or near those wavelengths.", "Sunlight (AM1.5G) offers 61.4 mA/cm² above the band gap of 0.63 eV, of which a film 500 nm thick on a mirror, with no reflection at its front, absorbs 7.8 by direct transitions. With only the radiative loss of a perfect absorber with that gap, a film's efficiency would be 2.2%. With so indirect a gap a real film also absorbs with a phonon's help, as silicon does, and could be far more efficient.", "Spin–orbit coupling, which is left out, narrows the band gap by 0.09 eV, but hardly changes the least direct one.", "The onsets share the error of HSE06's gap. In our tests on 27 semiconductors to which it gave under 1 eV, HSE06 missed the measured gap by 0.2 eV on average.", "The remaining notes are on the crystal's structure and ground state.", "In r²SCAN, a gap as narrow as this crystal's is often half the real one, or less."]}, "run_times": {"this_property": ["HSE06 single point with band energies (8 atoms, 162 k-points, bands at 2 k-points): 15 s on 16 vCPUs (Intel Xeon).", "r²SCAN single point with independent-particle optics (8 atoms, 384 k-points, 71 bands, k·p interpolation between the k-points): 59 s on 4 vCPUs (Intel Xeon).", "r²SCAN single point with independent-particle optics (8 atoms, 384 k-points, 1 k-point for the optics, 35 empty bands): 23 s on 4 vCPUs (Intel Xeon).", "Together these used 9.5 vCPU-minutes."]}}